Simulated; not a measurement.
{"formula": "Cr3B7O13Cl", "space_group": "F-43c", "property": "refractive index and optical absorption", "method": {"name": "r²SCAN+U by independent particles, moved to HSE06's gap, without excitons, local fields, phonons or spin–orbit coupling", "program": "dft", "known_error": "We have no test on magnets, and in our tests on 54 other crystals with direct gaps over 1.2 eV, it missed the refractive index measured below the gap by 3% on average."}, "notes": ["In a magnet one shift for all transitions is crude, and those within an ion's own shell, which colour many such crystals, are missing.", "The onsets share the error of HSE06's gap. In our tests on 44 magnetic insulators of 3d metals, HSE06 missed the measured gap, mostly an edge of absorption, by 0.7 eV on average, and was usually too wide.", "Coordinates of k are in the reciprocal axes of the conventional cell.", "The remaining notes are on the crystal's structure and ground state.", "In our tests on oxides, the gap in r²SCAN with a U missed measured ones by 0.5 eV on average, and was about as often too wide as too narrow.", "r²SCAN+U can choose the wrong magnetic order, or give one to a crystal that really has none."], "caution": "The crystal's structure or ground state is in some doubt; see the notes after the results.", "structure": {"cell": {"a": 12.114}, "sites": [["Cr", "24c", 0, 0.25, 0.25], ["B", "24d", 0.25, 0, 0], ["B", "32e", 0.08, 0.08, 0.08], ["O", "8a", 0, 0, 0], ["O", "96h", 0.0189, 0.0966, 0.1797], ["Cl", "8b", 0.25, 0.25, 0.25]], "relaxed_in": "r²SCAN+U (U = 1 eV on Cr)", "starting_structure": "a measured one from the Crystallography Open Database"}, "values": {"refractive_index_at_long_wavelengths": 1.74, "electronic_permittivity": 3.02, "refractive_index_at_589_nm": 1.75, "abbe_number": 67, "onset_of_direct_absorption_at_1_per_μm_eV": 4.62, "onset_above_band_gap_eV": 0.03, "onset_of_direct_absorption_at_10_per_μm_eV": 6.41, "direct_absorption_at_589_nm_per_μm": 0, "efficiency_of_an_ideal_solar_cell_0.5_μm_thick_by_direct_absorption_percent": 0.0}, "ground_state": {"method": "r²SCAN+U", "program": "dft", "energy_above_hull_meV_per_atom": 0, "magnetic_order": "antiferromagnetic"}, "notes_on_the_results": {"notes": ["Every transition is moved up by 1.87 eV, which makes the least direct gap 4.62 eV, as in HSE06. The band gap in HSE06 is 4.60 eV, and without phonons nothing is absorbed between the two.", "The transition across r²SCAN+U's least direct gap, at a point near k = (0.52, 0.04, 0.04), is weak: its Kane energy 2|p|²/m is 0.01 eV, as a mean over polarisations. That is summed over the 3 transitions within about 0.03 eV of the lowest. No transition at that point up to 3.0 eV higher has a mean Kane energy of 1 eV.", "Up to 12 eV, the mean ε₂, smoothed by 0.1 eV, has 6 peaks, of which the lowest in energy and the most prominent are 1.5 at 6.8 eV, 3.7 at 9.4 eV, 2.2 at 10.6 eV and 2.3 at 11.6 eV.", "The remaining notes are on the crystal's structure and ground state.", "The lowest calculated mixture of competing phases rests on the fitted energy of Cr, with which that metal's compounds are usually off by 0.1 eV for each of its atoms, and seldom by over 0.3. Alloys and other metal-rich compounds of Cr are left out in r²SCAN+U, and one of them might lower the mixture."]}, "run_times": {"this_property": ["HSE06 single point with band energies (48 atoms, 16 k-points, bands at 3 k-points, spin-polarised): 2.0 min on 16 vCPUs (AMD EPYC).", "r²SCAN+U single point with independent-particle optics (48 atoms, 5×5×5 k-mesh, 290 bands, k·p interpolation between the k-points, spin-polarised): 2.8 min on 16 vCPUs (AMD EPYC).", "r²SCAN+U single point with independent-particle optics (48 atoms, 5×5×5 k-mesh, 1 k-point for the optics, 96 empty bands, spin-polarised): 2.1 min on 16 vCPUs (AMD EPYC).", "Together these used 1.8 vCPU-hours."]}}